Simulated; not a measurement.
{"formula": "K2CaCl4", "space_group": "Pbam", "property": "effective masses", "method": {"name": "r²SCAN+rVV10 without spin–orbit coupling or phonons, as the bare bands' conductivity masses, averaged over each edge's carriers at 300 K", "program": "The DFT code and BoltzTraP2 26.3.1", "known_error": "We have no test on bands as narrow as its holes', whose masses depend strongly on the functional, and whose real carriers often hop as small polarons, while in our tests the electrons' masses of 12 semiconductors were 8% off HSE06's."}, "notes": ["A carrier's mass is the harmonic mean over directions.", "The distance to the next band is the least at one k-point, among the states within 0.1 eV of the edge.", "The remaining notes are on the crystal's structure and ground state.", "The gap of a halide in r²SCAN+rVV10 is typically 25 to 35% too narrow, by our tests."], "values": {"electron_mass_mₑ": 0.54, "electron_masses_by_direction_mₑ": {"along c": 0.46, "along a": 0.55, "along b": 0.63}, "electron_density_of_states_mass_mₑ": 0.53, "effective_density_of_conduction_states_at_300_K_per_cm3": 9.7e+18, "conduction_bottom_at": "Γ", "distance_to_the_next_conduction_band_eV": 0.42, "hole_mass_mₑ": 3.2, "hole_masses_by_direction_mₑ": {"along b": 2.3, "along c": 3.2, "along a": 5.4}, "hole_density_of_states_mass_mₑ": 3.0, "effective_density_of_valence_states_at_300_K_per_cm3": 1.3e+20, "valence_top_at": "Γ", "distance_to_the_next_valence_band_eV": 0.03}, "structure": {"cell": {"a": 7.654, "b": 12.457, "c": 4.239}, "sites": [["K", "4g", 0.0794, 0.3196, 0], ["Ca", "2b", 0, 0, 0.5], ["Cl", "4g", 0.2232, 0.0499, 0], ["Cl", "4h", 0.1333, 0.8009, 0.5]], "relaxed_in": "r²SCAN+rVV10", "starting_structure": "a calculated one, made by putting other elements into a structure from the Materials Project or the Crystallography Open Database and relaxing it with the learned potential PET-OMat"}, "ground_state": {"method": "r²SCAN+rVV10", "program": "dft", "energy_above_hull_meV_per_atom": 1, "magnetic_order": "none"}, "run_times": {"this_property": ["r²SCAN+rVV10 single point with band energies, 6 runs (14 atoms, 30 k-points): from 8 s (bands at 36 k-points) to 26 s (bands at 153 k-points) on 16 vCPUs, summing to 83 s.", "BoltzTraP2, band interpolation and Boltzmann transport (14 atoms, 12 bands, 404 irreducible k-points): 13 s on 4 vCPUs (Intel Xeon).", "Together these used 23 vCPU-minutes."]}}